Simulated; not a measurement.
{"formula": "CaCoZn3", "space_group": "Cmcm", "property": "magnetocrystalline anisotropy and orbital moments", "method": {"name": "r²SCAN with spin–orbit coupling, in the projected form, by second variation, summed by tetrahedra, without the spins' canting", "program": "dft", "known_error": "On 20 ferromagnetic metals in our tests, given their measured structures and orders, it had the measured easy direction for 16 and the anisotropy constant within a factor of two for 10, but another order can reverse its sign. r²SCAN has no unique form for spins that can tilt. On 60 random magnets with small cells, in the DFT code but with smearing, older PAW data and coarser k-meshes, the spin–orbit part in its multicollinear form, which we trust less, differed from the projected form's by a median of 21%, and had the other sign for 6."}, "notes": ["The anisotropy is for 0 K, and includes the dipolar energy. We haven't tested the orbital moments against measurements.", "The remaining notes are on the crystal's structure and ground state.", "r²SCAN puts the magnetic metals Cr, Fe and Co too low in energy beside many of their compounds, so one that has been made can seem unstable, most of all where that element is among its competing phases.", "r²SCAN can give a metal moments that are too large, or that the real one lacks, and can choose the wrong order."], "caution": "The crystal's structure or ground state is in some doubt; see the notes after the results.", "structure": {"cell": {"a": 5.924, "b": 11.663, "c": 4.907}, "sites": [["Ca", "4c", 0, 0.3916, 0.25], ["Co", "4a", 0, 0, 0], ["Zn", "4c", 0, 0.8115, 0.25], ["Zn", "8g", 0.2218, 0.1448, 0.25]], "relaxed_in": "r²SCAN", "starting_structure": "a calculated one from the Alexandria database"}, "values": {"anisotropy_constant_MJ_per_m3": 0.14, "anisotropy_energy_meV_per_magnetic_atom": 0.073, "easy_axis": "a", "hard_axis": "c", "direction_is_clear_of_the_k_point_error": true, "orbital_moments_μB": {"spins along a": {"Co": 0.075}, "spins along b": {"Co": 0.075}}}, "ground_state": {"method": "r²SCAN", "program": "dft", "energy_above_hull_meV_per_atom": 82, "magnetic_order": "antiferromagnetic", "kind_of_order_is_decided_in_this_method": false}, "notes_on_the_results": {"notes": ["In the calculated order, spins are parallel out to 6.41 Å, and opposed in all of the Co–Co pairs at 6.54 Å and in all at 6.99 Å. The real crystal's pattern can be another.", "Spin–orbit coupling is added to the collinear state by second variation. In r²SCAN the spin moments within atomic spheres are Co ±1.60 μB.", "The easiest direction is a. Spins along b cost 0.073 meV per magnetic atom more, and along c, the hardest, 0.079. The barrier between the first two is K = 0.138 MJ/m³, to within about 0.010 from the k-points and how they are summed.", "In meV per magnetic atom, the energy along b less that along a is made of +0.061 from spin–orbit coupling in second variation with smearing, +0.002 from removing the smearing and +0.010 from the dipolar fields between the atoms (without a sample's shape). Half the change in each element's spin–orbit energy is Ca −0.007, Co +0.067, Zn −0.001. That splits what two elements cause together equally between them, and would add up to the first part if second order were exact.", "Orbital moments are means over a site's atoms, projected on orthogonalised (Löwdin) atomic orbitals, in second variation, and positive where parallel to the atom's spin.", "The dipolar part is summed over the spin density of the run without spin–orbit coupling. It leaves out each atom's field on itself, taking an atom to be all the points that lie nearest to it. With touching spheres as the atoms, it would be +0.009 meV per magnetic atom, in place of +0.010.", "In its projected form, r²SCAN sees the spin density only along the direction that is being tested, so a tilt of the spins away from that direction has no exchange field. Symmetry lets the spins cant when they lie along some of these directions. The projected form leaves out the energy of that canting, which can exceed the whole anisotropy, and reverse its sign.", "The finest k-mesh has 960 points. The directions' energies are summed on it by tetrahedra, which have no smearing but converge more slowly with the k-mesh. The density, the spin and orbital moments and the elements' shares have a Gaussian smearing of 0.1 eV. The PAW data and the cutoff, of 561 eV, are the defaults of the DFT code.", "The remaining notes are on the crystal's structure and ground state.", "The magnetic order is undecided, since the lowest states are too close to rank with confidence."]}, "run_times": {"this_property": ["r²SCAN single point (20 atoms, 120 k-points, spin-polarised): 13 s on 8 vCPUs (AMD EPYC).", "NumPy and SciPy, dipolar sum over the spin density: 4 s on 8 vCPUs (AMD EPYC).", "r²SCAN single point with force-theorem magnetic anisotropy, continued from the converged state (20 atoms, 120 k-points, 960-point k-mesh for the non-self-consistent bands, spin-polarised): 5.0 min on 8 vCPUs (AMD EPYC).", "Together these used 42 vCPU-minutes."]}}